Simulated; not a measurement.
{"material": "amorphous Zr₅₆La₃₆Hf₈ oxide", "family": "amorphous high-κ oxides", "design": {"base": "Zr", "second": "Hf", "second_percent": 8, "third": "La", "third_percent": 36, "fourth": null, "fourth_percent": 0, "nitrogen": 0}, "nominal_atomic_percent": {"Hf": 2.84, "La": 12.77, "O": 64.54, "Zr": 19.86}, "method": "One cell of this glass, which learned potentials quenched from the melt and DFT then relaxed. One cell's values scatter about the glass's. Springs kept the hot anions from pairing. So fast a quench leaves more disorder than a real glass has, and the composition may really crystallise or unmix. VASP then calculated the cells in r²SCAN+rVV10 at one k-point, without spin. A cell counts as relaxed if no force is over 0.15 eV/Å. A learned potential proposes how the ions follow a strain or a field, and directions in which it slides are pinned. That can leave one cell's modulus a fifth too high. The moduli are Voigt's averages, an upper bound. Neighbours are counted within 1.32 times the cation's usual distance to its three nearest anions, and their means are over the cations. The mean bond length averages each kind of bond's median. The formation energy is from the elements' crystals and molecules, whose runs had their own cutoff and k-meshes, with no correction. The electrons' responses are plain r²SCAN's. The spectrum is of independent electrons on a finer mesh, with the empty bands raised by HSE06's shift. Tauc's line is fitted where α is 30,000 to 200,000 per cm, and no gap is given where it ends well below the cells' lowest transitions. The index is at 633 nm, from ε∞ in a finite field, with that spectrum's dispersion.", "check_against_measurements": {"summary": "Against measurements on dense films and bulk glasses of oxides and oxynitrides, this method's mean error, and its root-mean-square error in a change, were: density 1% low and 5% (45 cases); Young's modulus 18% low and 21% (29 cases); index 1% high and 3% (34 cases); dielectric constant κ 3% low and 37% (76 cases); Tauc gap 13% low and 23% (31 cases, and 1 with no value). Over amorphous materials of all sorts, they were 1% high and 2% for 50 bond lengths, and 1% high and 13% for 53 coordination numbers. No formation energy or thermal conductivity was compared.", "properties": {"density": {"bar": "met", "least_change_taken_as_resolved": "12%"}, "Young's modulus": {"bar": "missed, with an error in a change of 21% (23% among films), against a bar of 11% and 64% for predicting no change", "least_change_taken_as_resolved": "26%"}, "refractive index": {"bar": "missed, with an error in a change of 4.1% among films, against a bar of 3.5% and 19% for predicting no change", "least_change_taken_as_resolved": "7%"}, "dielectric constant κ": {"bar": "missed, with an error in a change of 37% (45% among films), against a bar of 15% and 90% for predicting no change", "least_change_taken_as_resolved": "57%"}, "Tauc gap": {"bar": "missed, with an error in a change of 23%, against a bar of 9% and 39% for predicting no change", "least_change_taken_as_resolved": "26%"}, "mean bond length": {"bar": "missed, with an error in a change of 2.7% among films, against a bar of 2% and 22% for predicting no change", "least_change_taken_as_resolved": "4%"}, "mean coordination number": {"bar": "missed, with an error in a change of 13% (15% among films), against a bar of 10% and 69% for predicting no change", "least_change_taken_as_resolved": "17%"}}}, "known_limit": "In the comparison with measurements, five of nine films with much La or Zr had a calculated κ of 1.6 to 1.8 times the measured one, though two of LaLuO₃ had a third too little. So a rise in κ that comes from adding either may not be real.", "atoms_in_the_cell": {"Hf": 3, "La": 14, "O": 67, "Zr": 20}, "density_g_per_cm3": 6.019, "youngs_modulus_gpa": 104.269, "mean_coordination": 6.486, "mean_bond_length_angstrom": 2.275, "formation_energy_ev_per_atom": -3.712, "static_dielectric_constant": 24.503, "refractive_index": 2.114, "tauc_gap_ev": 5.146, "bulk_modulus_gpa": 108.368, "shear_modulus_gpa": 38.917, "electronic_dielectric_constant": 4.324, "hse06_gap_between_levels_at_gamma_ev": 4.862, "failures": [], "structure_from_the_learned_potential": {"cubic_cell_side_angstrom": 11.409, "positions_angstrom": {"Hf": [[8.591, 4.02, 1.484], [0.829, 7.211, 4.565], [11.292, 10.022, 1.951]], "La": [[0.34, 1.389, 5.049], [9.803, 6.362, 7.346], [6.835, 9.104, 1.404], [3.327, 7.22, 2.157], [7.404, 8.805, 8.801], [1.602, 0.731, 9.372], [9.05, 0.865, 0.155], [2.432, 1.15, 1.578], [5.179, 3.724, 1.539], [7.422, 9.14, 5.195], [5.447, 0.759, 10.652], [7.556, 4.044, 9.341], [3.133, 4.475, 10.137], [4.27, 2.32, 6.707]], "O": [[1.388, 2.409, 11.184], [2.127, 2.945, 5.889], [7.587, 1.6, 9.647], [8.073, 7.522, 3.18], [7.087, 4.82, 2.563], [1.711, 9.183, 1.375], [4.384, 8.588, 0.477], [9.677, 7.728, 9.453], [0.611, 0.283, 2.824], [1.423, 3.311, 8.678], [8.879, 3.025, 7.624], [5.424, 5.232, 9.488], [2.518, 8.215, 4.111], [4.323, 2.842, 10.946], [0.883, 6.197, 2.55], [6.753, 1.87, 4.337], [0.79, 8.181, 10.299], [2.537, 3.773, 2.015], [4.005, 2.439, 4.165], [10.399, 3.309, 0.608], [1.918, 5.587, 5.189], [9.427, 10.688, 4.88], [11.314, 10.876, 11.381], [11.072, 4.417, 6.448], [0.47, 8.101, 6.341], [4.934, 1.319, 1.81], [10.504, 1.677, 9.611], [9.527, 2.234, 4.758], [9.366, 5.95, 0.735], [10.665, 0.457, 7.034], [3.16, 8.938, 6.801], [1.093, 10.637, 5.456], [7.1, 11.07, 0.414], [4.278, 5.756, 0.474], [2.585, 9.969, 9.053], [7.654, 0.881, 6.69], [4.404, 5.254, 3.545], [2.997, 11.322, 11.185], [7.607, 6.067, 7.988], [9.094, 8.68, 6.795], [5.461, 7.803, 2.989], [6.855, 7.792, 10.889], [10.344, 6.415, 4.681], [8.265, 4.66, 5.194], [8.536, 2.104, 2.159], [6.166, 3.711, 7.026], [0.64, 3.414, 3.68], [10.076, 4.835, 2.735], [3.526, 10.894, 3.286], [4.276, 11.362, 5.788], [10.046, 5.001, 9.562], [10.279, 8.346, 0.792], [5.331, 7.596, 8.386], [11.071, 8.556, 3.39], [0.822, 5.182, 11.226], [3.653, 4.792, 7.454], [6.789, 10.776, 3.524], [0.993, 6.261, 8.199], [5.483, 10.152, 9.486], [9.36, 10.866, 2.122], [3.112, 7.501, 9.77], [3.887, 0.842, 8.401], [9.033, 10.614, 9.389], [6.196, 6.802, 5.67], [6.214, 9.707, 6.93], [7.224, 3.587, 0.16], [0.155, 9.734, 8.322]], "Zr": [[1.707, 8.224, 8.211], [5.039, 7.088, 10.416], [8.952, 1.043, 8.17], [2.874, 9.988, 4.975], [0.547, 4.327, 1.732], [10.582, 9.508, 10.08], [6.276, 6.206, 3.795], [10.711, 6.583, 10.78], [9.875, 7.019, 2.553], [7.675, 2.814, 5.965], [11.279, 3.413, 10.112], [5.142, 0.685, 3.685], [1.602, 4.664, 7.093], [4.458, 10.261, 7.8], [10.681, 9.921, 6.366], [2.672, 9.264, 11.028], [2.723, 4.0, 4.076], [10.132, 4.298, 4.689], [8.485, 0.642, 3.609], [5.603, 5.885, 7.435]]}}, "structure_relaxed_by_dft": {"cubic_cell_side_angstrom": 11.405, "positions_angstrom": {"Hf": [[8.581, 4.027, 1.489], [0.837, 7.201, 4.566], [11.28, 10.013, 1.951]], "La": [[0.336, 1.376, 5.051], [9.761, 6.326, 7.303], [6.848, 9.118, 1.402], [3.317, 7.225, 2.146], [7.414, 8.78, 8.778], [1.609, 0.744, 9.377], [9.061, 0.877, 0.163], [2.425, 1.137, 1.582], [5.171, 3.718, 1.549], [7.424, 9.12, 5.166], [5.448, 0.771, 10.642], [7.532, 4.061, 9.343], [3.118, 4.495, 10.144], [4.273, 2.306, 6.697]], "O": [[1.355, 2.457, 11.226], [2.129, 2.925, 5.888], [7.592, 1.612, 9.661], [8.074, 7.511, 3.179], [7.092, 4.785, 2.615], [1.706, 9.173, 1.376], [4.386, 8.6, 0.466], [9.672, 7.745, 9.436], [0.609, 0.274, 2.837], [1.429, 3.285, 8.685], [8.883, 3.035, 7.636], [5.417, 5.246, 9.478], [2.52, 8.205, 4.112], [4.321, 2.852, 10.925], [0.915, 6.166, 2.566], [6.746, 1.878, 4.357], [0.781, 8.185, 10.29], [2.553, 3.757, 2.012], [4.016, 2.451, 4.155], [10.363, 3.307, 0.579], [1.92, 5.582, 5.202], [9.455, 10.708, 4.87], [11.308, 10.876, 11.383], [11.078, 4.405, 6.442], [0.453, 8.073, 6.35], [4.928, 1.317, 1.804], [10.523, 1.659, 9.606], [9.516, 2.241, 4.748], [9.353, 5.951, 0.745], [10.665, 0.457, 7.041], [3.151, 8.923, 6.794], [1.098, 10.624, 5.458], [7.098, 11.078, 0.42], [4.286, 5.757, 0.479], [2.589, 9.955, 9.042], [7.645, 0.89, 6.706], [4.39, 5.267, 3.541], [2.988, 11.324, 11.168], [7.585, 6.104, 7.997], [9.083, 8.671, 6.764], [5.456, 7.828, 2.986], [6.864, 7.792, 10.887], [10.356, 6.4, 4.657], [8.323, 4.677, 5.276], [8.546, 2.104, 2.163], [6.162, 3.715, 7.031], [0.65, 3.386, 3.663], [10.094, 4.814, 2.72], [3.513, 10.903, 3.284], [4.288, 11.356, 5.78], [10.012, 5.006, 9.56], [10.275, 8.342, 0.801], [5.299, 7.607, 8.388], [11.079, 8.547, 3.391], [0.81, 5.194, 11.211], [3.654, 4.798, 7.446], [6.784, 10.779, 3.517], [1.004, 6.235, 8.21], [5.491, 10.144, 9.478], [9.351, 10.841, 2.117], [3.096, 7.487, 9.78], [3.888, 0.833, 8.385], [9.015, 10.605, 9.375], [6.191, 6.793, 5.663], [6.202, 9.668, 6.902], [7.21, 3.601, 0.169], [0.162, 9.742, 8.317]], "Zr": [[1.701, 8.212, 8.21], [5.044, 7.104, 10.418], [8.952, 1.047, 8.178], [2.882, 9.976, 4.968], [0.558, 4.297, 1.7], [10.575, 9.517, 10.063], [6.256, 6.216, 3.783], [10.689, 6.594, 10.768], [9.882, 7.012, 2.552], [7.68, 2.828, 5.97], [11.255, 3.419, 10.087], [5.138, 0.693, 3.686], [1.604, 4.644, 7.095], [4.465, 10.241, 7.791], [10.682, 9.914, 6.363], [2.666, 9.262, 11.02], [2.719, 4.005, 4.069], [10.158, 4.281, 4.673], [8.48, 0.644, 3.603], [5.572, 5.887, 7.429]]}}, "run_times": ["melt and quench on the learned potential PET-MAD-S 1.6 (with VASP's single points, to correct its pressure), 6 runs (96 to 104 atoms): 6,979 to 11,351 s each on 4 vCPUs (AMD EPYC).", "r²SCAN+rVV10 relaxation in VASP, 6 runs (96 to 104 atoms): 414 to 982 s each on 16 vCPUs (AMD EPYC, Intel Xeon).", "r²SCAN response to a field in VASP, 4 runs (99 to 104 atoms): 2,636 to 5,887 s each on 16 vCPUs (AMD EPYC).", "r²SCAN+rVV10 force constants in VASP, 4 runs (99 to 104 atoms): 734 to 1,305 s each on 16 vCPUs (AMD EPYC).", "r²SCAN+rVV10 elastic constants in VASP, 5 runs (99 to 104 atoms): 1,178 to 2,283 s each on 16 vCPUs (AMD EPYC, Intel Xeon).", "HSE06 levels in VASP, 4 runs (99 to 104 atoms): 374 to 587 s each on 16 vCPUs (AMD EPYC, Intel Xeon).", "r²SCAN optical spectrum in VASP, 4 runs (99 to 104 atoms): 1,081 to 1,777 s each on 16 vCPUs (AMD EPYC, Intel Xeon).", "r²SCAN response to a field in VASP (again, by damped steps, as the Born charges had missed their sum rule) (101 atoms): 7,551 s on 16 vCPUs (AMD EPYC).", "r²SCAN+rVV10 elastic constants in VASP, with no result: 1,789 s on 16 vCPUs (AMD EPYC)."]}